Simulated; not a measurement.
{"formula": "ZnInGaO4", "space_group": "R3m", "property": "point defect", "of": {"defect": "Ce on Zn's site"}, "method": {"name": "HSE06 supercell at one k-point, with the atoms relaxed from where r²SCAN left them after a search in PBEsol, and corrected for its size, with r²SCAN's changes of energy in a larger supercell of 175 atoms", "program": "VASP 6.6.1, with our DFT code for the band gap and the permittivities, and pydefect 0.10.1 for the correction", "known_error": "Levels of a 4f shell weren't checked against measurement, but in r²SCAN Eu's lay 1.1 and 2.9 eV nearer the valence band, in two crystals, than an empirical model of spectra puts them; those tests had no larger supercell and no relaxation in the hybrid. This method failed a later check on impurities of many sorts, though it would have passed without the cases in Ge. It missed 11 of 52 measured levels, and we allowed at most a fifth. With each missed one put at a band edge, it was off by 17% of the gap on average, and a guess of mid-gap by 24%. That leaves out 54 more, which it hadn't settled or hadn't been run for. Of the 33 in hosts other than Ge it missed 2, and was off by 9%, against that guess's 24%."}, "notes": ["Charges from +2 to 0 were calculated, in a supercell of 63 atoms whose images lie 9.9 Å apart. There, at one mean-value k-point, away from Γ, VASP relaxed eleven defect structures with PBEsol, and then, with r²SCAN, the best at each charge that the defect held. A relaxation stops, often at its first step in the second functional, once it is predicted to gain under 4 meV more in the first or 8 meV in the second, and that gain is counted. One that runs out of steps may have up to 50 meV left. The size correction (after Kumagai and Oba) uses a static permittivity of 9.4 to 13.0 by axis.", "Where Ce has a partly filled d or f shell, its levels are less sure, since its starting structures and spins come from semilocal functionals, and a hybrid too can misplace such a shell. Spin–orbit coupling is left out, though it is strong in the f shell of Ce.", "Only the nearest neighbours are listed, so longer bonds may be left out.", "The remaining notes are on the crystal's structure and ground state.", "The gap of an oxide of Zn, Cd, In or tetravalent Sn in r²SCAN is often half the real one."], "caution": "Some of these results are doubtful; see the notes after them.", "structure": {"cell": {"a": 3.311, "c": 25.764}, "sites": [["Zn", "3a", 0, 0, 0], ["In", "3a", 0, 0, 0.2157], ["Ga", "3a", 0, 0, 0.4316], ["O", "3a", 0, 0, 0.0977], ["O", "3a", 0, 0, 0.3553], ["O", "3a", 0, 0, 0.5074], ["O", "3a", 0, 0, 0.9235]], "relaxed_in": "r²SCAN", "starting_structure": "a calculated one from the Materials Project"}, "values": {"host_band_gap_eV": 3.03, "stable_charges": [2, 1, 0], "further_charges_may_be_stable": true, "transition_levels": [{"charges": "+2/+1", "above_valence_band_eV": 2.12, "below_conduction_band_eV": 0.91}, {"charges": "+1/0", "above_valence_band_eV": null, "below_conduction_band_eV": null}], "capture_of_a_carrier": {"charge_before": 1, "captures": "hole", "zero_phonon_line_eV": 2.12, "relaxation_energy_eV": 1.1, "mean_phonon_energy_meV": 69, "huang_rhys_factor": 15.9, "classical_barrier_to_nonradiative_capture_eV": 0.24, "emission_peak_if_radiative_eV": 1.03, "emission_width_at_300_K_eV": 0.69}}, "ground_state": {"method": "r²SCAN", "program": "our DFT code", "energy_above_hull_meV_per_atom": 22, "magnetic_order": "none"}, "notes_on_the_results": {"notes": ["VASP then relaxed the perfect cell and three of the defect's structures in HSE06, on the same lattice. The perfect cell's atoms moved by up to 0.02 Å, which gained 0.02 eV, and the defect's structures were given the same moves beforehand. The valence-band top is the perfect cell's highest level, moved by r²SCAN's step from its k-point to the true top. The gap of 3.03 eV is HSE06's by our DFT code on r²SCAN's structure, plus the 0.02 eV by which relaxing widened it at the cell's k-point.", "With r²SCAN, VASP also relaxed the states that are stable or nearly so in a larger supercell, of 175 atoms whose images lie 12.8 Å apart, and corrected them likewise. That changed their energies by −0.09 eV at +2 and −0.10 eV at +1. HSE06 wasn't run in that cell, and its energies at those charges are given the same changes.", "As the Fermi level rises through the gap, the defect's charge goes from +2 to +1, then 0. (+2/+1) lies 2.12 eV above the valence-band top and 0.91 eV below the conduction-band bottom. (+1/0) isn't settled: at a charge of 0, a further electron may well be held like the one before it, but this method can't show by how much. It isn't known whether the defect can turn negative.", "Counting from the valence-band top, the study from r²SCAN's energies, in HSE06's gap of 3.01 eV on r²SCAN's structure, has (+2/+1) at 1.43 eV; (+1/0) not settled. That study's energy at a charge of +1 isn't plain r²SCAN's, whose self-interaction tends to spread a carrier. The trapped electron's energy is taken from its orbital, as calculated in the same structure without that carrier. Not all of that study's levels are settled.", "At a charge of +2, it has 5 O at 2.08 to 2.44 Å, where Zn had 5 O at 1.98 to 2.53 Å. At a charge of +1, with one unpaired electron and 97% of the atoms' spin on one Ce, it has 5 O at 2.18 to 2.52 Å, where Zn had 5 O at 1.98 to 2.53 Å.", "The defect's own relaxation in HSE06 gained 0.04 eV at +2 and 0.04 eV at +1. With self-interaction taken out, the study in r²SCAN traps an electron 1.58 eV from the conduction-band bottom, at a charge of +1. Methods can differ by half an eV or more on such a carrier, even on one structure.", "At a charge of +1 the defect can capture a hole from the valence-band top, which frees 2.12 eV. The atoms then move, by 1.5 amu^½ Å in mass-weighted distance, and give 1.10 eV to phonons, so the emission peaks at 1.03 eV. Of that relaxation, 0.36 eV is the correction for the cell's size, mostly for the ions' polarisation beyond it. The motion and its forces are only those within the cell. By the forces that set off that motion, the phonons' mean energy is 69 meV, and so the Huang–Rhys factor is 16. That makes the band 0.65 eV wide at half its height in the cold, and 0.69 eV at 300 K. The two states' parabolas cross 0.24 eV up, which is the classical barrier to capture without light. Any error in HSE06's gap passes into these energies. Stiff modes rule the phonons' mean energy, so the Huang–Rhys factor is a lower bound. This isn't the light of a transition within Ce's own d or f shells, which wasn't calculated. In our one test, HSE06 put the emission of C in GaN 0.6 eV too low.", "HSE06 often makes so wide a gap too narrow, by a few tenths of an eV or, in the widest, by over 2 eV, so levels may lie further from one edge or both than is given, and one just inside the true gap may be missed.", "The functionals r²SCAN and HSE06 agree that this defect can turn positive (a donor level), but not on its charges: in r²SCAN it is stable at a charge of +2 and +1; in HSE06 at +2, +1 and 0. A level counts here however deep it is, and needn't dope the crystal. In r²SCAN a state at a disputed charge isn't counted, so that difference may not be real. Further charges may be stable in each. No level has a value in two of them. These results aren't independent: the hybrid starts from r²SCAN's structures and spins and tries no other charge, and r²SCAN takes HSE06's band edges. The defect wasn't calculated in DD-RSH-CAM.", "Across a series of dopants on Zn's site in this crystal, r²SCAN, HSE06 and DD-RSH-CAM mostly agree on the trend of the levels that all three give as values. Among 15 dopants, 74 pairs of those levels have the same charges and lie at least 5% of the gap apart in some functional, and all three put 62 of these pairs in the same order. That leaves out any level that one of them doesn't settle, on which they may agree less. On whether a dopant can turn positive, negative, both or neither anywhere in the gap, they agree for 13 of the 15 whose stable charges all three give."]}, "run_times": {"this_property": ["Our DFT code, r²SCAN single point (7 atoms, 121 k-points): 4 s on 4 vCPUs (AMD EPYC).", "Our DFT code, HSE06 single point with band energies (7 atoms, 121 k-points, bands at 3 k-points): 31 s on 16 vCPUs (AMD EPYC).", "Our DFT code, r²SCAN single point with band energies (7 atoms, 432 k-points, bands at 4 k-points): 5 s on 4 vCPUs (AMD EPYC).", "Our DFT code, r²SCAN DFPT Γ-point phonons, permittivity and Born charges with their ground state (7 atoms, 256 k-points, further k-points of its own for the field's response): 15 s on 16 vCPUs (AMD EPYC).", "pydefect, finite-size charge corrections, 20 runs: 2 to 5 s each on 4 vCPUs, summing to 45 s.", "Its runs, timed or not, include those on the perfect crystal, and the semilocal search for the defect's structures."]}}